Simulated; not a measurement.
{"formula": "CsLuW2O8", "space_group": "P2/c", "property": "phonon spectrum", "method": {"name": "harmonic phonons by finite displacements in r²SCAN", "program": "The DFT code for the forces and phonopy 4.13 for the interpolation, with our own scripts for the force constants and sums", "known_error": "In our tests of r²SCAN on insulators without moments, the highest optical frequency at Γ, without any longitudinal shift, was typically 1.3% from the measured one (91 crystals) and the entropy at 298 K 1.2% (62), with nine in ten within about 6 and 4%, but one soft polar mode was 30% too low."}, "notes": ["The force constants are from frozen waves at 8 distinct wavevectors, on a superlattice that is at least 10 Å across.", "The LO–TO splitting is from Born charges and ε∞ found by perturbation theory with r²SCAN.", "The sums over the modes are given whether or not the crystal survives to each temperature, and leave out anharmonicity and thermal expansion.", "An instability between the calculated wavevectors could be missed, as could a weak one to a uniform strain.", "The Debye temperature is that of a Debye spectrum with the same mean frequency, and can lie far from the usual one, which rests on the sound waves.", "The dispersion's lines are in the reciprocal axes of the conventional cell, and run from Γ up to the wave that doubles the primitive cell. A point with * is interpolated, which is least sure for the lowest branches, and can make a real mode imaginary. At ζ = 0 the longitudinal modes have their shift for that direction.", "Wavevectors q are in the reciprocal axes of the conventional cell.", "The values leave out spin–orbit coupling.", "The remaining notes are on the crystal's structure and ground state.", "In a wide-gap oxide of Ti, V, Nb, Ta, Mo or W, the gap in r²SCAN is typically 0 to 15% below the measured edge of absorption, by our tests."], "structure": {"cell": {"a": 9.58, "b": 5.103, "c": 7.36, "beta": 95.17}, "sites": [["Cs", "2e", 0, 0.0868, 0.25], ["Lu", "2f", 0.5, 0.0211, 0.25], ["W", "4g", 0.3121, 0.482, 0.4987], ["O", "4g", 0.145, 0.3913, 0.9573], ["O", "4g", 0.2959, 0.183, 0.6224], ["O", "4g", 0.3346, 0.3442, 0.2662], ["O", "4g", 0.4496, 0.2535, 0.9754]], "relaxed_in": "r²SCAN", "starting_structure": "a measured one from the Crystallography Open Database"}, "values": {"has_imaginary_modes": false, "highest_frequency_cm-1": 981, "optical_frequencies_at_gamma_cm-1": [47, 50, 51, 59, 64, 67, 69, 81, 93, 97, 101, 108, 122, 123, 129, 130, 141, 142, 156, 161, 165, 174, 179, 182, 194, 199, 215, 224, 231, 232, 264, 264, 269, 308, 310, 332, 339, 343, 346, 346, 360, 381, 390, 405, 405, 407, 419, 424, 442, 478, 483, 485, 525, 605, 635, 637, 667, 686, 720, 769, 799, 818, 838, 844, 845, 943, 948, 961, 981], "frequencies_at_zone_boundary_cm-1": {"q = (1/2, 0, 0)": [19, 23, 35, 44, 49, 49, 53, 54, 72, 79, 89, 90, 94, 102, 113, 118, 124, 129, 132, 136, 142, 152, 161, 165, 175, 177, 182, 197, 198, 223, 226, 230, 235, 265, 267, 272, 306, 308, 332, 338, 340, 351, 354, 355, 381, 391, 406, 406, 414, 421, 424, 442, 478, 485, 488, 525, 605, 635, 639, 667, 720, 720, 768, 801, 835, 837, 841, 847, 953, 957, 979, 980], "q = (1/2, 0, 1/2)": [39, 39, 50, 50, 55, 55, 67, 67, 72, 72, 79, 79, 108, 108, 111, 111, 128, 128, 147, 147, 153, 153, 157, 157, 185, 185, 208, 208, 220, 220, 244, 244, 251, 251, 272, 272, 277, 277, 336, 336, 341, 341, 359, 359, 384, 384, 403, 403, 421, 421, 464, 464, 479, 479, 510, 510, 612, 612, 687, 687, 741, 741, 788, 788, 830, 830, 847, 847, 958, 958, 964, 964], "q = (0, 0, 1/2)": [44, 44, 49, 49, 54, 54, 66, 66, 70, 70, 79, 79, 109, 109, 110, 110, 131, 131, 149, 149, 155, 155, 157, 157, 184, 184, 209, 209, 221, 221, 237, 237, 250, 250, 272, 272, 276, 276, 342, 342, 351, 351, 354, 354, 385, 385, 403, 403, 419, 419, 466, 466, 478, 478, 510, 510, 612, 612, 689, 689, 747, 747, 780, 780, 838, 838, 846, 846, 946, 946, 970, 970], "q = (0, 1/2, 0)": [45, 45, 47, 55, 56, 66, 70, 80, 85, 86, 90, 91, 101, 101, 105, 107, 109, 121, 128, 139, 151, 156, 172, 174, 174, 175, 182, 198, 214, 221, 226, 231, 243, 259, 261, 275, 285, 302, 325, 330, 331, 350, 357, 362, 390, 401, 404, 404, 408, 413, 426, 452, 470, 483, 490, 509, 639, 644, 658, 666, 704, 708, 749, 791, 829, 849, 859, 881, 944, 953, 962, 965], "q = (1/2, 1/2, 0)": [45, 45, 52, 54, 58, 60, 70, 76, 85, 87, 88, 93, 97, 100, 105, 107, 108, 123, 124, 140, 147, 152, 171, 172, 173, 178, 186, 196, 219, 219, 227, 243, 245, 260, 261, 278, 285, 302, 326, 326, 328, 345, 353, 368, 390, 400, 402, 405, 410, 414, 426, 451, 470, 483, 490, 509, 640, 645, 654, 666, 704, 712, 748, 795, 838, 839, 861, 877, 955, 956, 957, 959], "q = (1/2, 1/2, 1/2)": [49, 49, 54, 54, 71, 71, 75, 75, 85, 85, 94, 94, 100, 100, 109, 109, 129, 129, 142, 142, 153, 153, 160, 160, 196, 196, 205, 205, 218, 218, 244, 244, 251, 251, 263, 263, 286, 286, 328, 328, 345, 345, 354, 354, 379, 379, 408, 408, 412, 412, 456, 456, 474, 474, 504, 504, 631, 631, 683, 683, 718, 718, 759, 759, 848, 848, 862, 862, 955, 955, 958, 958], "q = (0, 1/2, 1/2)": [49, 49, 55, 55, 70, 70, 80, 80, 85, 85, 94, 94, 99, 99, 108, 108, 130, 130, 142, 142, 153, 153, 163, 163, 197, 197, 202, 202, 219, 219, 239, 239, 249, 249, 262, 262, 287, 287, 329, 329, 349, 349, 354, 354, 379, 379, 407, 407, 413, 413, 456, 456, 474, 474, 504, 504, 631, 631, 683, 683, 720, 720, 755, 755, 849, 849, 863, 863, 948, 948, 964, 964]}, "dispersion_cm-1": {"(ζ, 0, 0)": {"ζ = 0": [0, 0, 0, 47, 50, 51, 59, 67, 69, 81, 83, 93, 97, 103, 108, 122, 123, 129, 131, 141, 142, 155, 161, 165, 174, 179, 182, 194, 199, 218, 224, 231, 232, 264, 265, 271, 308, 310, 332, 339, 343, 346, 352, 360, 381, 391, 405, 405, 414, 419, 424, 442, 478, 485, 488, 525, 605, 635, 639, 667, 720, 720, 769, 799, 834, 839, 844, 845, 948, 961, 978, 981], "ζ = 1/4*": [13, 15, 22, 47, 48, 51, 54, 63, 70, 79, 88, 92, 95, 103, 110, 120, 123, 129, 131, 139, 141, 154, 161, 165, 174, 178, 182, 195, 199, 220, 227, 230, 233, 264, 266, 272, 307, 309, 332, 338, 342, 348, 353, 358, 381, 391, 405, 406, 414, 420, 424, 442, 478, 485, 488, 525, 605, 635, 639, 667, 720, 720, 768, 800, 834, 838, 842, 846, 950, 960, 978, 981], "ζ = 1/2": [19, 23, 35, 44, 49, 49, 53, 54, 72, 79, 89, 90, 94, 102, 113, 118, 124, 129, 132, 136, 142, 152, 161, 165, 175, 177, 182, 197, 198, 223, 226, 230, 235, 265, 267, 272, 306, 308, 332, 338, 340, 351, 354, 355, 381, 391, 406, 406, 414, 421, 424, 442, 478, 485, 488, 525, 605, 635, 639, 667, 720, 720, 768, 801, 835, 837, 841, 847, 953, 957, 979, 980]}, "(0, ζ, 0)": {"ζ = 0": [0, 0, 0, 47, 50, 51, 63, 64, 67, 69, 81, 93, 97, 101, 108, 122, 123, 129, 130, 142, 145, 155, 161, 165, 174, 180, 186, 194, 215, 224, 231, 232, 243, 264, 264, 269, 310, 311, 332, 339, 343, 346, 346, 367, 381, 390, 405, 406, 407, 419, 424, 445, 478, 483, 485, 531, 635, 637, 667, 675, 686, 720, 769, 804, 818, 839, 845, 886, 943, 953, 961, 981], "ζ = 1/4*": [29, 38, 50, 52, 53, 57, 57, 69, 78, 79, 90, 91, 94, 100, 110, 113, 115, 117, 134, 136, 150, 158, 163, 167, 174, 183, 190, 192, 220, 220, 227, 232, 242, 262, 264, 266, 298, 313, 327, 335, 338, 342, 361, 362, 385, 395, 402, 405, 409, 417, 423, 449, 474, 483, 488, 519, 641, 646, 648, 667, 703, 714, 759, 796, 823, 845, 854, 884, 943, 953, 962, 973], "ζ = 1/2": [45, 45, 47, 55, 56, 66, 70, 80, 85, 86, 90, 91, 101, 101, 105, 107, 109, 121, 128, 139, 151, 156, 172, 174, 174, 175, 182, 198, 214, 221, 226, 231, 243, 259, 261, 275, 285, 302, 325, 330, 331, 350, 357, 362, 390, 401, 404, 404, 408, 413, 426, 452, 470, 483, 490, 509, 639, 644, 658, 666, 704, 708, 749, 791, 829, 849, 859, 881, 944, 953, 962, 965]}, "(0, 0, ζ)": {"ζ = 0": [0, 0, 0, 47, 50, 51, 59, 64, 67, 69, 81, 93, 97, 108, 113, 122, 123, 130, 130, 141, 142, 155, 165, 174, 179, 182, 194, 199, 215, 222, 224, 231, 232, 264, 264, 300, 308, 310, 332, 339, 343, 346, 355, 360, 381, 403, 405, 405, 419, 424, 442, 461, 478, 485, 494, 525, 605, 635, 667, 682, 720, 751, 769, 799, 839, 842, 844, 845, 944, 948, 961, 981], "ζ = 1/4*": [21, 29, 44, 49, 50, 58, 59, 63, 64, 77, 83, 91, 93, 103, 110, 120, 122, 135, 144, 145, 148, 155, 165, 171, 176, 184, 200, 203, 221, 222, 227, 235, 237, 257, 266, 278, 297, 301, 339, 341, 345, 349, 357, 358, 378, 397, 404, 408, 416, 419, 452, 468, 479, 479, 501, 520, 606, 624, 674, 699, 719, 761, 764, 795, 838, 841, 843, 846, 944, 948, 964, 977], "ζ = 1/2": [44, 44, 49, 49, 54, 54, 66, 66, 70, 70, 79, 79, 109, 109, 110, 110, 131, 131, 149, 149, 155, 155, 157, 157, 184, 184, 209, 209, 221, 221, 237, 237, 250, 250, 272, 272, 276, 276, 342, 342, 351, 351, 354, 354, 385, 385, 403, 403, 419, 419, 466, 466, 478, 478, 510, 510, 612, 612, 689, 689, 747, 747, 780, 780, 838, 838, 846, 846, 946, 946, 970, 970]}}, "density_of_states": {"bin_width_cm-1": 50, "percent_of_modes": [4, 14, 10, 9, 8, 6, 6, 6, 7, 5, 2, 0, 3, 3, 3, 2, 3, 2, 1, 5]}, "mean_frequency_cm-1": 358, "mean_frequency_by_element_cm-1": {"Cs": 61, "Lu": 132, "W": 194, "O": 465}, "debye_temperature_of_the_mean_frequency_K": 688, "widest_gap_cm-1": 74, "branch_groups": [{"branches": 38, "range_cm-1": [0, 313], "kinetic_energy_percent": {"O": 42, "W": 27, "Cs": 16, "Lu": 16}}, {"branches": 18, "range_cm-1": [320, 531], "kinetic_energy_percent": {"O": 95}}, {"branches": 8, "range_cm-1": [605, 804], "kinetic_energy_percent": {"O": 94}}, {"branches": 4, "range_cm-1": [818, 886], "kinetic_energy_percent": {"O": 93}}, {"branches": 4, "range_cm-1": [943, 981], "kinetic_energy_percent": {"O": 94}}], "zero_point_energy_meV_per_atom": 66.7, "vibrational_free_energy_meV_per_atom": {"50 K": 66, "100 K": 63, "200 K": 50, "298 K": 30, "600 K": -69, "1000 K": -255}, "vibrational_entropy_J_per_K_mol_atoms": {"50 K": 3.0, "100 K": 8.0, "200 K": 16.7, "298 K": 23.6, "600 K": 38.4, "1000 K": 50.4}, "isochoric_heat_capacity_J_per_K_mol_atoms": {"50 K": 4.9, "100 K": 9.7, "200 K": 15.6, "298 K": 18.9, "600 K": 22.8, "1000 K": 24.1}, "isochoric_specific_heat_at_298_K_J_per_g_K": 0.282, "mean_on_site_force_constant_N_per_m": {"Cs": 33, "Lu": 222, "W": 862, "O": 265}, "rms_displacement_along_one_axis_at_298_K_Å": {"Cs": 0.136, "Lu": 0.076, "W": 0.075, "O": 0.098}, "rms_displacement_along_one_axis_at_0_K_Å": {"Cs": 0.048, "Lu": 0.03, "W": 0.029, "O": 0.058}, "rms_displacement_by_axis_at_298_K_Å": {"Cs": {"a": 0.149, "b": 0.139, "c": 0.12}, "Lu": {"a": 0.089, "b": 0.067, "c": 0.069}, "W": {"a": 0.082, "b": 0.071, "c": 0.07}, "O": {"a": 0.105, "b": 0.096, "c": 0.093}}}, "ground_state": {"method": "r²SCAN", "program": "dft", "energy_above_hull_meV_per_atom": 0, "magnetic_order": "none"}, "notes_on_the_results": {"notes": ["The optical frequencies at Γ are without the shift of the longitudinal modes, which takes none above the highest.", "The zone's boundary is listed only where a wave doubles the cell. The softest mode there has 51% of its kinetic energy on W, 27% on Lu and 18% on O, and moves the atoms mostly along c."]}, "run_times": {"this_property": ["r²SCAN single point, 39 runs (24 atoms, 32 k-points): 17 to 38 s each on 4 vCPUs (AMD EPYC), summing to 18 min.", "r²SCAN single point, 127 runs (48 atoms, 16 k-points): 15 to 26 s each on 16 vCPUs, summing to 41 min.", "r²SCAN DFPT permittivity and Born charges with their ground state (24 atoms, 32 k-points, further k-points of its own for the field's response): 20 s on 16 vCPUs (AMD EPYC).", "phonopy, phonon spectrum and thermal properties from given force constants (24 atoms): 7 s on 4 vCPUs (AMD EPYC).", "phonopy, phonon density of states from given force constants (24 atoms): 3 s on 4 vCPUs (AMD EPYC).", "phonopy, phonon dispersion from given force constants (24 atoms): 2 s on 4 vCPUs (AMD EPYC).", "Together these used 12 vCPU-hours."]}}